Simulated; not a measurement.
{"formula": "Nb4OTe9I4", "space_group": "C2/c", "property": "orbital make-up of the electronic states", "method": {"name": "r²SCAN+rVV10, with Löwdin's projections of the states", "program": "our DFT code", "known_error": "In our tests on 61 crystals, our DFT code and VASP agreed within 0.05 eV on a centre and 1 point on a share nine times in ten, but another choice of orbitals often changes a share by 10 to 60% of itself, and typically moves a centre by 0.1 eV, or by 0.3 for an early metal's d and 0.7 for a metal's p."}, "notes": ["Our DFT code projects the states on free atoms' orbitals, made orthogonal by Löwdin's method, and our own script averages over energy, so counts and shares are approximate.", "A shell's centre is the mean energy of the middle 80% of its filled states, over all its element's atoms, and its marks are the means around their 10% and 90% points. Its count includes its share of the bonds, so a formally empty shell has one too.", "What a shell has below the lowest energy that is counted, as in the 2s bands of N, O and F, is left out, so its count can be short.", "Energies are from the valence-band top, and states are counted down to −12 eV, or −17 for Te 5s. A shell may have gaps between its marks, so its centre is a mean and needn't be a level. Weight in a distant band can pull a mark far out, and the centre too.", "The shares of the highest filled and the lowest empty state are means over any states that are degenerate with them. Those within 0.3 eV can differ, since a flatter band nearby can outweigh that state.", "The rest of the states lies in shells that aren't named, such as most elements' outer s, or in no orbital, as between the atoms. Most metals' empty p shells aren't projected on, so their neighbours' counts and shares take in part of that weight.", "These states are calculated without spin–orbit coupling, which would split I 5p and Te 5p."], "caution": "The crystal's structure or ground state is in some doubt; see the notes after the results.", "structure": {"cell": {"a": 22.28, "b": 6.233, "c": 20.093, "beta": 122.67}, "sites": [["Nb", "8f", 0.0631, 0.0646, 0.3571], ["Nb", "8f", 0.0797, 0.3052, 0.236], ["O", "4e", 0, 0.2468, 0.25], ["Te", "4e", 0, 0.7034, 0.25], ["Te", "8f", 0.0253, 0.363, 0.4329], ["Te", "8f", 0.0558, -0.0021, 0.6231], ["Te", "8f", 0.1726, 0.3679, 0.4054], ["Te", "8f", 0.181, -0.0042, 0.8365], ["I", "8f", 0.1428, 0.1863, 0.9964], ["I", "8f", 0.1743, 0.4357, 0.7189]], "relaxed_in": "r²SCAN+rVV10", "starting_structure": "a calculated one from the Materials Project"}, "values": {"filled_shells": {"Nb 4d": {"electrons_per_atom": 3.9, "centre_eV": -2.83, "lower_mark_eV": -7.2, "upper_mark_eV": -0.6}, "O 2p": {"electrons_per_atom": 4.7, "centre_eV": -7.7, "lower_mark_eV": -8.0, "upper_mark_eV": -5.3}, "Te 5s": {"electrons_per_atom": 1.8, "centre_eV": -11.44, "lower_mark_eV": -13.3, "upper_mark_eV": -7.1}, "Te 5p": {"electrons_per_atom": 3.9, "centre_eV": -3.12, "lower_mark_eV": -4.9, "upper_mark_eV": -1.3}, "I 5p": {"electrons_per_atom": 5.3, "centre_eV": -2.6, "lower_mark_eV": -4.2, "upper_mark_eV": -1.3}}, "shares_within_0.3_eV_of_the_valence_band_top_percent": {"Nb 4d": 55, "Te 5p": 26, "I 5p": 16, "O 2p": 1, "the rest": 2}, "shares_within_0.3_eV_of_the_conduction_band_bottom_percent": {"Nb 4d": 71, "Te 5p": 17, "I 5p": 5, "O 2p": 3, "Te 5s": 1, "the rest": 3}, "shares_of_the_highest_filled_state_percent": {"Nb 4d": 49, "Te 5p": 28, "I 5p": 19, "O 2p": 1, "Te 5s": 1, "the rest": 2}, "shares_of_the_lowest_empty_state_percent": {"Nb 4d": 72, "Te 5p": 17, "I 5p": 4, "O 2p": 3, "Te 5s": 1, "the rest": 3}}, "ground_state": {"method": "r²SCAN+rVV10", "program": "our DFT code", "energy_above_hull_meV_per_atom": 11, "magnetic_order": "none"}, "notes_on_the_results": {"notes": ["The remaining notes are on the crystal's structure and ground state.", "The ground state's band edges weren't searched for again with spin–orbit coupling, so its gap with that may be too wide.", "In r²SCAN+rVV10, a gap as narrow as this crystal's is often half the real one, or less."]}, "run_times": {"this_property": ["Our DFT code, r²SCAN+rVV10 single point with density of states (36 atoms, 5×5×5 k-mesh, 10×10×10 k-mesh for the density of states): 15 min on 16 vCPUs (AMD EPYC)."]}}